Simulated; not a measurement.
{"step": "MoF6* → MoF5* + F*", "face": "Mo₃Si(110)", "about": "Part of a network of reactions for the thermal atomic layer deposition of Mo3Si on itself. The slab was cut from the crystal at rev-vdW-DF2's lattice (a = 4.891 Å), and is 6.7 Å thick, with its lowest 44% of atoms held and Si outermost. In rev-vdW-DF2 it had the lowest surface energy of 15 endings of 5 low-index faces that aren't polar, each in its smallest cell, at chemical potentials midway between those of the film's equilibria with its two neighbouring solids. In rev-vdW-DF2's tests of this slab with Cl, CO and an adatom, a finer k-mesh than the energies' moved an energy of adsorption by up to 0.008 eV (0.5%), a wider cell (where the site was the same) by 0.005 eV (0.3%), and more held layers by 0.05 eV (3.1%), where the percentages are of those energies' mean size.", "method": "Plane-wave PAW DFT in our DFT code. rev-vdW-DF2 made the structures and vibrations, from starts that learned potentials proposed, and r²SCAN+rVV10, optB88-vdW and RPBE are single points on those structures. optB88-vdW is close kin to rev-vdW-DF2, so their agreement shows little, and RPBE has no dispersion, so it binds large fragments too weakly. A star marks what is adsorbed. Each fragment is alone in its cell on a clean face, where a film that grows is crowded and rough. Energies are electronic, with no zero-point energy unless they say so. The slab is Mo48Si24, with its lowest 32 atoms held, in a cell of 1.35 nm² by 25 Å, with a dipole correction. Its k-mesh is 2×2 shifted for structures and 3×3 shifted for energies, which are extrapolated from a Gaussian smearing of 0.2 eV. Each energy had a search for lower electronic states. rev-vdW-DF2's also tested for a magnet, and the other methods have spin only where it found one. Wavenumbers are with the slab held still, so by the reduced mass the stretch of a bond to one of its atoms is too low, by up to about half where that atom is much the lighter. Reactants and products are each at their lowest found, and apart, from runs that aren't among those timed here. For a metal complex that any cycle doses, a whole silane, H2, O2, O3 and N2O, that is only among the forms in which it lands from the gas. Free molecules and solids were relaxed in rev-vdW-DF2 too, in cells and meshes of their own, and each method has one cutoff for them and the slab. Atoms count as bonded within 1.22 times the sum of their covalent radii plus 0.1 Å, and hollows of different stacking aren't told apart.", "search": "The learned potential PET-MAD began 18 scans and 40 guesses with the bonds half made, and refined the lowest, which it also tried at 24 other places. Another learned potential climbed from 32 copies of the lowest tops. DFT tried 4 of the lowest paths, and a lower one may exist. Moves between sites and conformers are taken to be faster than the step. One calculator jumped between all these structures, which is the likely cause of any warning on its trajectory's energy.", "known_errors": ["Against 15 barriers of small molecules on Ru, Rh, Ir and NiAl, derived from measurements (three are those of functionals that match molecular beams, one of them RPBE), the mean absolute error was 0.41 eV (46% of the mean size) in rev-vdW-DF2, 0.50 (55%) in r²SCAN+rVV10, 0.35 (39%) in optB88-vdW and 0.16 (18%) in RPBE. On average rev-vdW-DF2 put the 7 from the gas 0.56 eV (77%) too low, the 5 splittings on the surface 0.29 eV (31%) too low and the 3 recombinations 0.28 eV (22%) too high. In rev-vdW-DF2, 29 differences between them of over 0.2 eV (0.87 on average) were 58% off, and 86% had the right sign. So rev-vdW-DF2 missed our pass mark (0.2 eV and 25%, with differences under 50% off and 85% right in sign). RPBE met it. Trends between faces are barely tested. No measured case had a halogen, a precursor or a large ligand, or was on Mo or a silicide.", "In all 26 whole reactions that were checked against tabulated enthalpies (of metal halides, carbonyls and RuO₄), all four methods put the way from the gaseous precursor to the film too far uphill, by a mean 1.6 to 1.9 eV a molecule (47% to 57% of the mean size). Their spread doesn't show this error, and how it's shared among the steps is unknown.", "A random 162 steps were searched again on PET-MAD alone, about three times as hard and from another seed. In rev-vdW-DF2 its top was over 0.1 eV lower (about 14% of a typical barrier) in 24, and that much higher in 11. Only 10 of the lower ones were converged saddles that lead to the products, and those were at most 0.5 eV lower.", "As a test of the program alone, VASP made r²SCAN+rVV10 single points on the same structures for 1099 steps of smaller fragments without spin. Its barriers differed from our DFT code's by a mean 0.004 eV (0.6% of their mean size), and by at most 0.03."], "outcome": "The top is a saddle that was converged on DFT's forces, with a negative curvature along its mode. DFT relaxations from its two sides gave the structures before and after it. Those could stop at 0.05 eV/Å, so either may be a shelf and no true minimum.", "top_above_the_reactants_eV": {"rev-vdW-DF2": 0.56, "r²SCAN+rVV10": 0.92, "optB88-vdW": 0.66, "RPBE": 1.03, "range": "0.47 eV, 59% of their mean size (0.36 eV without RPBE)"}, "top_above_the_free_molecule_eV": {"rev-vdW-DF2": -1.42, "r²SCAN+rVV10": -1.67, "optB88-vdW": -1.56, "RPBE": -0.22, "range": "1.45 eV, 119% of their mean size (0.25 eV without RPBE)", "signs": "agree"}, "reaction_energy_eV": {"rev-vdW-DF2": -1.3, "r²SCAN+rVV10": -1.1, "optB88-vdW": -1.13, "RPBE": -0.77, "range": "0.53 eV, 49% of their mean size (0.20 eV without RPBE)", "signs": "agree"}, "rates": {"about": "By transition-state theory, at kT/h over the highest in free energy of the top and the two sides, with no tunnelling, diffusion or count of equivalent paths. Where two fragments meet, a constant is per site, and is to be multiplied by both coverages. The adsorbate's atoms vibrate harmonically on a rigid slab, with imaginary modes and those under 50 cm⁻¹ raised to that, which understates the entropy of what is loosely bound.", "°C": [200, 300, 400], "forward": {"rev-vdW-DF2_zero_point_change_to_the_top_eV": 0.03, "rev-vdW-DF2_prefactor_over_the_top_at_300_°C_per_s": "3.6e+11", "log10_rate_constant_per_s": {"rev-vdW-DF2": [5.3, 6.4, 7.1], "r²SCAN+rVV10": [1.5, 3.2, 4.4], "optB88-vdW": [4.2, 5.5, 6.3], "RPBE": [0.3, 2.2, 3.6], "range": [5.0, 4.2, 3.5], "range_without_RPBE": [3.8, 3.2, 2.7]}}, "backward": {"rev-vdW-DF2_zero_point_change_to_the_top_eV": 0.01, "rev-vdW-DF2_prefactor_over_the_top_at_300_°C_per_s": "7.6e+12", "log10_rate_constant_per_s": {"rev-vdW-DF2": [-7.0, -3.5, -1.1], "r²SCAN+rVV10": [-8.6, -4.9, -2.2], "optB88-vdW": [-6.3, -3.0, -0.6], "RPBE": [-6.4, -3.0, -0.7], "range": [2.3, 1.9, 1.6], "range_without_RPBE": [2.3, 1.9, 1.6]}}, "from_the_gas": {"about": "Of an ideal gas that is trapped at every collision, and then either leaves or takes this step, on 15 sites a nm².", "collisions_per_site_and_s_at_10_Pa": [5600.0, 5100.0, 4700.0], "log10_chance_per_collision": {"rev-vdW-DF2": [0.0, 0.0, 0.0], "r²SCAN+rVV10": [0.0, 0.0, 0.0], "optB88-vdW": [0.0, 0.0, 0.0], "RPBE": [-2.2, -2.5, -2.6], "range": [2.2, 2.5, 2.6], "range_without_RPBE": [0.0, 0.0, 0.0]}}}, "in_rev-vdW-DF2": {"apart": {"MoF6*": "F to 1 Si (×2); F to 1 Mo", "MoF5*": "Mo to 3 Mo and 3 Si; F to 1 Mo; F to 1 Si (×3)", "F*": "F to 1 Si"}, "along_the_path": {"before": {"eV_against_the_top_on_the_structures_mesh": -0.26, "parting_Mo1–F6_Å": 2.21, "bonded": "Mo to 2 Mo and 1 Si; F to 1 Mo (×2); F to 1 Si"}, "top": {"eV_against_the_top_on_the_structures_mesh": 0.0, "parting_Mo1–F6_Å": 2.58, "bonded": "Mo to 2 Mo and 1 Si; F to 1 Mo (×2); F to 1 Si"}, "after": {"eV_against_the_top_on_the_structures_mesh": -0.03, "parting_Mo1–F6_Å": 2.97, "bonded": "Mo to 2 Mo and 2 Si; F to 1 Mo (×2); F to 1 Mo and 1 Si"}}, "at_the_top": {"bonds_to_the_slab_Å": {"Mo1–Si(s)": [2.79], "Mo1–Mo(s)": [2.81, 3.19], "F5–Mo(s)": [2.04], "F6–Si(s)": [1.69], "F7–Mo(s)": [2.12]}, "own_bonds_Å": {"Mo1–F2": 1.87, "Mo1–F3": 1.88, "Mo1–F4": 1.85, "Mo1–F5": 2.13, "Mo1–F7": 2.09}, "bader_charge_e": -1.75, "bader_charges_e": {"Mo1": 2.12, "F2": -0.56, "F3": -0.56, "F4": -0.55, "F5": -0.68, "F6": -0.85, "F7": -0.68}, "work_function_eV": {"clean": 4.7, "with_it": 5.77}, "d_band_centre_of_the_bonded_atoms_when_clean_eV": -0.28, "largest_move_of_a_slab_atom_Å": 0.2, "wavenumbers_cm-1": "42i 43 59 85 93 121 149 186 219 230 243 284 293 361 381 416 452 515 599 625 658", "structure_Å": "Mo1 0.00 0.00 2.11; F2 1.66 0.26 2.92; F3 -0.72 -1.43 3.09; F4 -1.15 1.02 3.14; F5 1.15 -1.73 1.60; F6 -2.44 -0.54 1.44; F7 0.42 1.97 1.57; Mo(s) 0.81 -1.77 -0.41; Mo(s) 0.05 1.27 -0.40; Si(s) -1.60 -0.94 0.03"}}, "notes": ["MoF6* is taken as it lands from the gas, with no full bond from its Mo to the slab. A form with one may be much lower, and may be the one in which it lands on another face."], "run_times": ["a search for a fragment's poses with the learned potential PET-MAD (79 atoms): 708 s on 16 vCPUs (AMD EPYC).", "a search for a step's saddles with the learned potential PET-MAD (79 atoms): 2,079 s on 16 vCPUs (AMD EPYC).", "rev-vdW-DF2 search for a saddle and its ends in our DFT code, with the learned potential PET-MAD choosing the steps, 2 runs (79 atoms): 1,208 to 4,305 s each on 16 vCPUs (AMD EPYC).", "rev-vdW-DF2 relaxation of a slab in our DFT code (72 atoms): 31 s on 16 vCPUs (AMD EPYC).", "rev-vdW-DF2 single point on a slab in our DFT code, with a search for lower electronic states, 3 runs (72 to 79 atoms): 15 to 424 s each on 16 vCPUs (AMD EPYC).", "r²SCAN+rVV10 single point on a slab in our DFT code, with a search for lower electronic states, 2 runs (72 to 79 atoms): 108 to 752 s each on 16 vCPUs (AMD EPYC, Intel Xeon).", "optB88-vdW single point on a slab in our DFT code, with a search for lower electronic states, 2 runs (72 to 79 atoms): 43 to 68 s each on 16 vCPUs (AMD EPYC).", "RPBE single point on a slab in our DFT code, with a search for lower electronic states, 2 runs (72 to 79 atoms): 35 to 68 s each on 16 vCPUs (AMD EPYC, Intel Xeon).", "searches for saddles and their ends with a learned potential, and not DFT (79 atoms): 18 s on one shared H100.", "rev-vdW-DF2 force constants of an adsorbate by finite differences in our DFT code, 2 runs (79 atoms): 480 to 988 s each on 16 vCPUs (AMD EPYC)."]}